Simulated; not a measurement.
{"subject": "A step of wet etching: the Ge–H bond of Ge(GeH₃)F₂–H, attacked in water by HF₂⁻, with 3 further water molecules", "context": "The cluster is a free molecule that stands for one site of germanium, with no lattice to hold it. The etchant is met in buffered and dilute HF. Clusters and etchants are crossed systematically, so this needn't be a workable etch, and one step's rate isn't a film's etch rate.", "cluster_smiles": "[F][Ge:1]([F])([GeH3])[H:2]", "etchant_smiles": "[F-:3].F", "numbered_atoms": "1 is the centre, 2 leaves it, and 3 or an atom like it attacks. Protons on N, O, S and halogens are free to move, so the names are of the starting forms.", "total_charge": -1, "method": {"search": "A learned potential (OrbMol-v2), with a correction for the solvent that we fitted to DFT, searched at random for the complexes, intermediates and saddles, with protons passing directly or by way of the other molecules. It kept only paths on which the named etchant breaks the named bond, though a water may bind the centre too, and which leave the cluster's other bonds whole. So an attack by another of the molecules, on another bond or on a capping group may be faster. Most of that search ran on a quicker network that we taught to copy the potential, which then refined the lowest. All structures are closed shells, so no path by way of radicals, or of the solid's own electrons and holes, was searched.", "structures_and_vibrations": "B3LYP-D4 in PySCF, in a C-PCM continuum of water with SMD's radii (but at least 2 Å for metals), then converged the lowest candidates, followed each saddle downhill to both its ends by relaxations in short steps, and gave the vibrations, by differences of its forces. Its basis is def2-SVP on H to F, and def2-TZVP on heavier atoms without the main groups' f functions, with diffuse functions on N, chalcogens and halogens. Every structure, vibration and energy here is from DFT or beyond. ", "energies": "Final energies are single points by PySCF, in the def2-TZVPD basis with density fitting, in SMD's continuum of water at 25 °C, with SMD18's radii for Br and I and at least 2 Å for each metal. Elements past Kr have def2's scalar-relativistic core potentials, and there is no other relativity, no spin–orbit coupling and no counterpoise correction. The second continuum is C-PCM, with 1.2 times the van der Waals radii (1.32 Å for H, and at least 2.4 Å for metals) and no surface tensions. The values in a vacuum are on the same structures. There most ions with two or more negative charges don't bind their last electrons, which only the basis holds in. CCSD(T) is a composite estimate of its basis limit in a vacuum, with ωB97M-V's solvation energy added: Hartree–Fock in quadruple zeta, MP2's correlation extrapolated from triple and quadruple zeta (both by PySCF), and Psi4's DLPNO-CCSD(T) less its local MP2 in triple zeta, with its normal cut-offs, but for a tight one on pairs and looser ones on triples. The bases are jun-cc-pV(n+d)Z for H, B to F and Al to Cl, cc-pwCVnZ for the d block, and aug-cc-pwCVnZ less its highest diffuse shell for the heavier p block, with core potentials from Cu on. The d block's outer cores and the heavier p block's d shells are correlated, and other cores are frozen. On 14 small reactions of ours, the local approximation was 0.014 eV (0.6% of their mean size) from canonical CCSD(T) on average, and at most 0.04 eV (3%), and bound every complex a little too weakly.", "charges_and_bond_orders": "Charges, Wiberg's bond orders (both in intrinsic atomic orbitals) and frontier levels are ωB97M-V's in SMD. Atoms are numbered by their lines in that point's own structure, and angles are in degrees.", "free_energies": "A free energy adds to each method's energy the zero-point and thermal terms of a rigid rotor and harmonic oscillator, with Grimme's free-rotor entropy for soft modes, at 1 mol/L. Each state is the lowest arrangement that was found for it, with no symmetry number or entropy of conformers, so values are for one bond. Changes of conformer and of hydrogen bonds, the moves of protons away from an intermediate's centre or within the reactants' and products' complexes, and a metal's uptake of water are all taken to be fast.", "barriers_and_rates": "The barrier is the largest rise in free energy along the path, from the separate reactants, their complex, or any intermediate that is reached before that rise's top. B3LYP-D4, with estimated thermal terms, judges which minima off the path are so reached. But where such a minimum seemed deep enough to raise the barrier, and its way in lay within about 30 kJ/mol of that top, ωB97M-V at 25 °C settles it for all methods. Every method's barrier is along the path that is lowest by ωB97M-V, which needn't be its own lowest. Rates are Eyring's, with no tunnelling or recrossing. The continuum is that of pure water at 25 °C at every temperature, which is a rough stand-in for a hot or concentrated bath, and its own entropy is counted in the energy. Bringing molecules together costs a gas's entropy here, so a barrier from the separate reactants probably grows too fast with temperature, by roughly 15 kJ/mol in 100 K, and these rates give no reliable activation energy."}, "known_errors": "These calculations missed their check against measurements, in every method. On 31 measured rates of molecules in water, ωB97M-V's barriers are 13 kJ/mol (17%) off on average, which is over a hundredfold in rate. It orders 49 of 53 clearly different pairs of molecules' rates rightly, but its differences are about as far off as the measured ones are large. Against 19 etch rates of Si, Ge and their compounds, each taken as one site's barrier, it's 27 kJ/mol (30%) off, and orders only 16 of 21 clear pairs rightly, so it doesn't predict selectivities. Its 22 activation energies are 30 kJ/mol (51%) too low on average. No molecule tested an oxidation, fluoride's attack on Si, or any bond of Si or Ge but Si–O, and nothing tested HfO₂, ZrO₂, a low-k film or any III–V compound but AlN. For bonds of Ge, ωB97M-V rightly makes SiGe slower than Si in TMAH, but with a barrier 40 kJ/mol (46%) too high. That of Ge in H₂O₂ is 57 (83%) too high, which wrongly makes it slower than Si there, though it really etches far faster. In our own tests, three new searches in place of the one, with an earlier and less thorough way of following them up, moved 102 barriers by 4 kJ/mol (6%) on average, 13 of them by over 10, and by at most 26. Converging and vibrating the structures again in a triple-zeta basis on every atom moved 21 smaller cases' barriers by 1.2 kJ/mol (1.4%) on average, and by at most 4. The forces leave out the grid's response. Adding it, on a finer grid, moved 34 structures' free energies by 0.3 kJ/mol on average (0.4% of a typical barrier), and by at most 3.", "separate_reactants": {"about": "The zero of every level is the cluster alone at 1 mol/L, and the etchant together with its waters at 1 mol/L, each in the continuum. The etchant's waters are arranged as in a further search, for forms with fewer hydrogen bonds, whose softer vibrations lower the free energy. ", "cluster": {"centre": "Ge2", "centre's_charge": 1.17, "centre's_neighbours": [{"atoms": "Ge2–H5", "group": "H, which leaves", "length_ang": 1.536, "bond_order": 0.91, "charge": -0.09}, {"atoms": "Ge2–F1", "group": "F", "length_ang": 1.795, "bond_order": 0.61, "charge": -0.6, "hydrogen_bonds_accepted": 0, "angle_from_the_leaving_atom": 104}, {"atoms": "Ge2–F3", "group": "F", "length_ang": 1.794, "bond_order": 0.61, "charge": -0.6, "hydrogen_bonds_accepted": 0, "angle_from_the_leaving_atom": 104}, {"atoms": "Ge2–Ge4", "group": "GeH₃", "length_ang": 2.443, "bond_order": 0.94, "charge": 0.31, "angle_from_the_leaving_atom": 128}], "highest_filled_eV": -10.334, "lowest_empty_eV": 1.119}, "etchant_with_its_waters": {"molecules": "HF₂⁻ + 3 H₂O", "highest_filled_eV": -11.33, "imaginary_modes_counted_as_real_per_cm": ["52i"]}}, "mechanism": "associative: the centre takes a new group, and the bond breaks afterwards", "lowest_path_found": [{"point": "the reactants' complex", "molecules": "Ge₂H₄F₂ + HF₂⁻ + 3 H₂O", "free_energy_at_25_C_kJ_per_mol": {"ωB97M-V": 29.3, "PBE0-D3(BJ)": 35.4, "r²SCAN-D4": 25.7, "LC-ωPBE-D3(BJ)": 36.8, "ωB97M-V in C-PCM": 19.2}, "energy_without_thermal_terms_by_ωB97M-V_kJ_per_mol": -38.7, "centre": "Ge2", "centre's_charge": 1.11, "centre's_neighbours": [{"atoms": "Ge2–H5", "group": "H, which leaves", "length_ang": 1.524, "bond_order": 0.91, "charge": -0.09}, {"atoms": "Ge2–F1", "group": "F", "length_ang": 1.838, "bond_order": 0.54, "charge": -0.6, "hydrogen_bonds_accepted": 1, "angle_from_the_leaving_atom": 101}, {"atoms": "Ge2–F3", "group": "F", "length_ang": 1.817, "bond_order": 0.57, "charge": -0.62, "hydrogen_bonds_accepted": 0, "angle_from_the_leaving_atom": 103}, {"atoms": "Ge2–Ge4", "group": "GeH₃", "length_ang": 2.431, "bond_order": 0.94, "charge": 0.3, "angle_from_the_leaving_atom": 140}]}, {"point": "held point 1", "what": "No lower saddle was found for this part, in which Ge2–F7 forms. In its place this is the structure relaxed with Ge2–F7 held apart, from which DFT falls to the bonded side when it's let go.", "force_left_on_that_bond_eV_per_ang": 0.05, "free_energy_at_25_C_kJ_per_mol": {"ωB97M-V": 39.9, "PBE0-D3(BJ)": 38.5, "r²SCAN-D4": 34.4, "LC-ωPBE-D3(BJ)": 43.6, "ωB97M-V in C-PCM": 36.3}, "energy_without_thermal_terms_by_ωB97M-V_kJ_per_mol": -26.1, "centre": "Ge2", "centre's_charge": 1.15, "centre's_neighbours": [{"atoms": "Ge2–H5", "group": "H, which leaves", "length_ang": 1.533, "bond_order": 0.91, "charge": -0.08}, {"atoms": "Ge2–F1", "group": "F", "length_ang": 1.796, "bond_order": 0.61, "charge": -0.6, "hydrogen_bonds_accepted": 0, "angle_from_the_leaving_atom": 104}, {"atoms": "Ge2–F3", "group": "F", "length_ang": 1.809, "bond_order": 0.59, "charge": -0.58, "hydrogen_bonds_accepted": 1, "angle_from_the_leaving_atom": 104}, {"atoms": "Ge2–Ge4", "group": "GeH₃", "length_ang": 2.442, "bond_order": 0.94, "charge": 0.31, "angle_from_the_leaving_atom": 130}, {"atoms": "Ge2–F7", "group": "F", "length_ang": 3.368, "bond_order": 0, "charge": -0.64, "hydrogen_bonds_accepted": 2, "angle_from_the_leaving_atom": 66}], "other_imaginary_modes_counted_as_real_per_cm": ["12i"]}, {"point": "intermediate 1", "what": "an adduct", "molecules": "Ge₂H₄F₃⁻ + HF + 3 H₂O", "free_energy_at_25_C_kJ_per_mol": {"ωB97M-V": 20.1, "PBE0-D3(BJ)": 22.0, "r²SCAN-D4": 10.5, "LC-ωPBE-D3(BJ)": 26.3, "ωB97M-V in C-PCM": 12.8}, "energy_without_thermal_terms_by_ωB97M-V_kJ_per_mol": -57.2, "centre": "Ge2", "centre's_charge": 1.14, "centre's_neighbours": [{"atoms": "Ge2–H5", "group": "H, which leaves", "length_ang": 1.533, "bond_order": 0.91, "charge": -0.11}, {"atoms": "Ge2–F1", "group": "F", "length_ang": 1.938, "bond_order": 0.42, "charge": -0.65, "hydrogen_bonds_accepted": 1, "angle_from_the_leaving_atom": 92}, {"atoms": "Ge2–F3", "group": "F", "length_ang": 1.958, "bond_order": 0.4, "charge": -0.65, "hydrogen_bonds_accepted": 1, "angle_from_the_leaving_atom": 91}, {"atoms": "Ge2–Ge4", "group": "GeH₃", "length_ang": 2.439, "bond_order": 0.94, "charge": 0.25, "angle_from_the_leaving_atom": 132}, {"atoms": "Ge2–F6", "group": "F", "length_ang": 1.829, "bond_order": 0.55, "charge": -0.57, "hydrogen_bonds_accepted": 1, "angle_from_the_leaving_atom": 109}]}, {"point": "saddle 1", "what": "Between the two ends of its descents, Ge2–F7 forms, H15 moves from F7 to O8 and H17 moves from O8 to O9.", "unstable_mode_per_cm": "486i", "that_mode_mostly_changes": ["O8–H17", "O9–H17"], "free_energy_at_25_C_kJ_per_mol": {"ωB97M-V": 67.9, "PBE0-D3(BJ)": 68.0, "r²SCAN-D4": 49.1, "LC-ωPBE-D3(BJ)": 72.9, "ωB97M-V in C-PCM": 61.1}, "energy_without_thermal_terms_by_ωB97M-V_kJ_per_mol": -3.9, "note": "By ωB97M-V, with the thermal terms, it lies under a neighbouring minimum, and so is no barrier from that side.", "centre": "Ge2", "centre's_charge": 1.18, "centre's_neighbours": [{"atoms": "Ge2–H5", "group": "H, which leaves", "length_ang": 1.538, "bond_order": 0.86, "charge": -0.16}, {"atoms": "Ge2–F1", "group": "F", "length_ang": 1.915, "bond_order": 0.44, "charge": -0.69, "hydrogen_bonds_accepted": 0, "angle_from_the_leaving_atom": 92}, {"atoms": "Ge2–F3", "group": "F", "length_ang": 2.017, "bond_order": 0.34, "charge": -0.66, "hydrogen_bonds_accepted": 1, "angle_from_the_leaving_atom": 87}, {"atoms": "Ge2–Ge4", "group": "GeH₃", "length_ang": 2.445, "bond_order": 0.9, "charge": 0.21, "angle_from_the_leaving_atom": 175}, {"atoms": "Ge2–F6", "group": "F", "length_ang": 1.929, "bond_order": 0.42, "charge": -0.69, "hydrogen_bonds_accepted": 0, "angle_from_the_leaving_atom": 91}, {"atoms": "Ge2–F7", "group": "F", "length_ang": 2.07, "bond_order": 0.31, "charge": -0.65, "hydrogen_bonds_accepted": 1, "angle_from_the_leaving_atom": 85}], "other_changing_bonds": [{"atoms": "F7–H15", "length_ang": 1.458, "bond_order": 0.18}, {"atoms": "O8–H15", "length_ang": 1.026, "bond_order": 0.65}, {"atoms": "O8–H17", "length_ang": 1.236, "bond_order": 0.39}, {"atoms": "O9–H17", "length_ang": 1.179, "bond_order": 0.45}]}, {"point": "intermediate 2", "what": "an adduct", "molecules": "Ge₂H₄F₄²⁻ + H₃O⁺ + 2 H₂O", "free_energy_at_25_C_kJ_per_mol": {"ωB97M-V": 71.8, "PBE0-D3(BJ)": 72.9, "r²SCAN-D4": 54.2, "LC-ωPBE-D3(BJ)": 77.7, "ωB97M-V in C-PCM": 67.0}, "energy_without_thermal_terms_by_ωB97M-V_kJ_per_mol": -5.1, "centre": "Ge2", "centre's_charge": 1.19, "centre's_neighbours": [{"atoms": "Ge2–H5", "group": "H, which leaves", "length_ang": 1.539, "bond_order": 0.86, "charge": -0.17}, {"atoms": "Ge2–F1", "group": "F", "length_ang": 1.926, "bond_order": 0.43, "charge": -0.69, "hydrogen_bonds_accepted": 0, "angle_from_the_leaving_atom": 92}, {"atoms": "Ge2–F3", "group": "F", "length_ang": 2.03, "bond_order": 0.34, "charge": -0.66, "hydrogen_bonds_accepted": 1, "angle_from_the_leaving_atom": 86}, {"atoms": "Ge2–Ge4", "group": "GeH₃", "length_ang": 2.445, "bond_order": 0.9, "charge": 0.2, "angle_from_the_leaving_atom": 176}, {"atoms": "Ge2–F6", "group": "F", "length_ang": 1.926, "bond_order": 0.43, "charge": -0.69, "hydrogen_bonds_accepted": 0, "angle_from_the_leaving_atom": 92}, {"atoms": "Ge2–F7", "group": "F", "length_ang": 2.032, "bond_order": 0.34, "charge": -0.66, "hydrogen_bonds_accepted": 1, "angle_from_the_leaving_atom": 86}]}, {"point": "saddle 2", "what": "Between the two ends of its descents, Ge2–H5 breaks and H20 moves from O9 to H5.", "unstable_mode_per_cm": "710i", "that_mode_mostly_changes": ["O9–H20", "H5–H20"], "free_energy_at_25_C_kJ_per_mol": {"ωB97M-V": 118.2, "PBE0-D3(BJ)": 112.6, "r²SCAN-D4": 81.4, "LC-ωPBE-D3(BJ)": 128.6, "ωB97M-V in C-PCM": 104.5}, "energy_without_thermal_terms_by_ωB97M-V_kJ_per_mol": 45.3, "centre": "Ge2", "centre's_charge": 1.39, "centre's_neighbours": [{"atoms": "Ge2–H5", "group": "H, which leaves", "length_ang": 1.798, "bond_order": 0.37, "charge": -0.23}, {"atoms": "Ge2–F1", "group": "F", "length_ang": 1.873, "bond_order": 0.47, "charge": -0.66, "hydrogen_bonds_accepted": 0, "angle_from_the_leaving_atom": 86}, {"atoms": "Ge2–F3", "group": "F", "length_ang": 1.867, "bond_order": 0.48, "charge": -0.6, "hydrogen_bonds_accepted": 1, "angle_from_the_leaving_atom": 84}, {"atoms": "Ge2–Ge4", "group": "GeH₃", "length_ang": 2.458, "bond_order": 0.87, "charge": 0.21, "angle_from_the_leaving_atom": 90}, {"atoms": "Ge2–F6", "group": "F", "length_ang": 1.851, "bond_order": 0.5, "charge": -0.64, "hydrogen_bonds_accepted": 0, "angle_from_the_leaving_atom": 171}, {"atoms": "Ge2–F7", "group": "F", "length_ang": 1.924, "bond_order": 0.42, "charge": -0.63, "hydrogen_bonds_accepted": 1, "angle_from_the_leaving_atom": 91}], "other_changing_bonds": [{"atoms": "H5–H20", "length_ang": 0.97, "bond_order": 0.43}, {"atoms": "O9–H20", "length_ang": 1.286, "bond_order": 0.37}]}, {"point": "the products' complex", "molecules": "Ge₂H₃F₄⁻ + H₂ + 3 H₂O", "free_energy_at_25_C_kJ_per_mol": {"ωB97M-V": -23.2, "PBE0-D3(BJ)": -6.1, "r²SCAN-D4": -31.8, "LC-ωPBE-D3(BJ)": -10.4, "ωB97M-V in C-PCM": -34.0}, "energy_without_thermal_terms_by_ωB97M-V_kJ_per_mol": -71.3, "centre": "Ge2", "centre's_charge": 1.48, "centre's_neighbours": [{"atoms": "Ge2–H5", "group": "H₂, which leaves", "length_ang": 4.573, "bond_order": 0, "charge": -0.0}, {"atoms": "Ge2–F1", "group": "F", "length_ang": 1.896, "bond_order": 0.46, "charge": -0.64, "hydrogen_bonds_accepted": 1}, {"atoms": "Ge2–F3", "group": "F", "length_ang": 1.791, "bond_order": 0.6, "charge": -0.59, "hydrogen_bonds_accepted": 0}, {"atoms": "Ge2–Ge4", "group": "GeH₃", "length_ang": 2.443, "bond_order": 0.9, "charge": 0.27}, {"atoms": "Ge2–F6", "group": "F", "length_ang": 1.789, "bond_order": 0.6, "charge": -0.59, "hydrogen_bonds_accepted": 0}, {"atoms": "Ge2–F7", "group": "F", "length_ang": 1.911, "bond_order": 0.44, "charge": -0.63, "hydrogen_bonds_accepted": 1}]}], "barrier": {"at_25_C_kJ_per_mol": {"ωB97M-V": 118.2, "PBE0-D3(BJ)": 112.6, "r²SCAN-D4": 81.4, "LC-ωPBE-D3(BJ)": 128.6, "ωB97M-V in C-PCM": 104.5}, "range_over_the_methods_kJ_per_mol": 47.2, "that_range_as_percent_of_ωB97M-V's_barrier": 40, "by_ωB97M-V_it_runs": "from the separate reactants to saddle 2", "its_parts_by_ωB97M-V_kJ_per_mol": {"energy_in_a_vacuum": 14.1, "the_continuum": 31.2, "zero_point_energy": 6.5, "thermal_enthalpy": -6.7, "minus_T_times_entropy": 73.1}, "the_same_rise_by_the_structures'_B3LYP-D4_kJ_per_mol": 130.3}, "rates": [{"celsius": 25, "barrier_by_ωB97M-V_kJ_per_mol": 118.2, "log10_of_the_rate_per_second_with_1_mol_per_L_of_etchant": {"ωB97M-V": -7.9, "PBE0-D3(BJ)": -6.9, "r²SCAN-D4": -1.5, "LC-ωPBE-D3(BJ)": -9.7, "ωB97M-V in C-PCM": -5.5}, "log10_of_the_dilute_rate_constant_from_the_separate_reactants_by_ωB97M-V_L_per_mol_s": -7.9}, {"celsius": 80, "barrier_by_ωB97M-V_kJ_per_mol": 130.7, "log10_of_the_rate_per_second_with_1_mol_per_L_of_etchant": {"ωB97M-V": -6.5, "PBE0-D3(BJ)": -5.6, "r²SCAN-D4": -1.0, "LC-ωPBE-D3(BJ)": -8.0, "ωB97M-V in C-PCM": -4.5}}], "another_path": {"mechanism": "associative: the centre takes a new group, and the bond breaks afterwards", "points": ["the reactants' complex", "held point 1", "intermediate 1", {"point": "saddle 3", "what": "Between the two ends of its descents, Ge2–H5 breaks and H14 moves from F6 to H5.", "unstable_mode_per_cm": "545i", "that_mode_mostly_changes": ["F6–H14", "Ge2–H5", "H5–H14"], "free_energy_at_25_C_kJ_per_mol": {"ωB97M-V": 127.5, "PBE0-D3(BJ)": 124.4, "r²SCAN-D4": 105.1, "LC-ωPBE-D3(BJ)": 137.8, "ωB97M-V in C-PCM": 124.7}, "energy_without_thermal_terms_by_ωB97M-V_kJ_per_mol": 59.8, "centre": "Ge2", "centre's_charge": 1.37, "centre's_neighbours": [{"atoms": "Ge2–H5", "group": "H₂, which leaves", "length_ang": 1.998, "bond_order": 0.27, "charge": -0.22}, {"atoms": "Ge2–F1", "group": "F", "length_ang": 1.783, "bond_order": 0.61, "charge": -0.58, "hydrogen_bonds_accepted": 0, "angle_from_the_leaving_atom": 80}, {"atoms": "Ge2–F3", "group": "F", "length_ang": 1.842, "bond_order": 0.52, "charge": -0.6, "hydrogen_bonds_accepted": 1, "angle_from_the_leaving_atom": 168}, {"atoms": "Ge2–Ge4", "group": "GeH₃", "length_ang": 2.457, "bond_order": 0.89, "charge": 0.34, "angle_from_the_leaving_atom": 92}, {"atoms": "Ge2–F7", "group": "F", "length_ang": 1.794, "bond_order": 0.59, "charge": -0.57, "hydrogen_bonds_accepted": 1, "angle_from_the_leaving_atom": 83}], "other_changing_bonds": [{"atoms": "H5–H14", "length_ang": 0.935, "bond_order": 0.55}, {"atoms": "F6–H14", "length_ang": 1.277, "bond_order": 0.29}]}, "the products' complex"], "barrier_at_25_C_kJ_per_mol": {"ωB97M-V": 127.5, "PBE0-D3(BJ)": 124.4, "r²SCAN-D4": 105.1, "LC-ωPBE-D3(BJ)": 137.8, "ωB97M-V in C-PCM": 124.7}}, "other_minima": [{"point": "intermediate 3", "what": "an adduct", "molecules": "Ge₂H₆OF₂ + HF₂⁻ + 2 H₂O", "free_energy_at_25_C_kJ_per_mol": {"ωB97M-V": 31.2, "PBE0-D3(BJ)": 29.8, "r²SCAN-D4": 21.7, "LC-ωPBE-D3(BJ)": 36.0, "ωB97M-V in C-PCM": 16.6}, "energy_without_thermal_terms_by_ωB97M-V_kJ_per_mol": -41.2, "centre": "Ge2", "centre's_charge": 1.12, "centre's_neighbours": [{"atoms": "Ge2–H5", "group": "H, which leaves", "length_ang": 1.531, "bond_order": 0.9, "charge": -0.1}, {"atoms": "Ge2–F1", "group": "F", "length_ang": 1.867, "bond_order": 0.5, "charge": -0.66, "hydrogen_bonds_accepted": 0, "angle_from_the_leaving_atom": 95}, {"atoms": "Ge2–F3", "group": "F", "length_ang": 1.817, "bond_order": 0.57, "charge": -0.58, "hydrogen_bonds_accepted": 1, "angle_from_the_leaving_atom": 110}, {"atoms": "Ge2–Ge4", "group": "GeH₃", "length_ang": 2.434, "bond_order": 0.94, "charge": 0.29, "angle_from_the_leaving_atom": 133}, {"atoms": "Ge2–O9", "group": "OH₂", "length_ang": 2.228, "bond_order": 0.3, "charge": -0.75, "hydrogen_bonds_accepted": 0, "angle_from_the_leaving_atom": 83}]}], "net_reaction": {"about": "That bond's reaction with the neutral reagent, between separate molecules in the continuum with no explicit water, each at 1 mol/L but for water, which is pure. Against eight measured equilibria, ωB97M-V's net reactions are 28 kJ/mol (109%) too favourable for the four in which HF replaces a borate's OH, and 6 (47%) off on average for the rest. Against the NBS tables (Wagman et al., J. Phys. Chem. Ref. Data 11, Suppl. 2, 1982), ωB97M-V in SMD hydrates a lone HF 14 kJ/mol (43%) too weakly, and a water 4 kJ/mol (16%) too strongly, which by itself makes the side with HF too high.", "smiles": "F + [F][GeH]([F])[GeH3] >> [F][Ge]([F])([F])[GeH3] + [H][H]", "free_energy_at_25_C_kJ_per_mol": {"ωB97M-V": -48.3, "PBE0-D3(BJ)": -40.0, "r²SCAN-D4": -55.5, "LC-ωPBE-D3(BJ)": -41.8, "CCSD(T)": -41.8, "ωB97M-V in C-PCM": -47.1}, "energy_without_thermal_terms_by_ωB97M-V_kJ_per_mol": -44.2}, "other_saddles_or_held_points": {"about": "These are the structures' own B3LYP-D4 energies, with no thermal terms, above the reactants' complex. None is on the paths above.", "list": [{"between": ["the reactants' complex", "intermediate 3"], "is_a_saddle": true, "energy_kJ_per_mol": 1.5, "changing_bonds_ang": ["Ge–O 2.43", "F–H 1.11"]}, {"between": ["intermediate 1", "an adduct"], "is_a_saddle": true, "energy_kJ_per_mol": 48.8, "changing_bonds_ang": ["Ge–O 2.87"]}, {"between": ["intermediate 3", "an adduct"], "is_a_saddle": true, "energy_kJ_per_mol": 51.7, "changing_bonds_ang": ["Ge–F 2.33"]}, {"between": ["the products' complex", "an adduct"], "is_a_saddle": true, "energy_kJ_per_mol": 102.4, "changing_bonds_ang": ["Ge–H 1.85", "H–H 0.95", "F–H 1.24"]}]}, "starts_in_the_search": 7885, "series": ["Ge–H, with F or GeH₃ on the centre, in which what changes is the number of GeH₃ groups on the centre", "Ge(GeH₃)–H, with H or F on the centre, in which what changes is the number of F groups on the centre", "Ge(GeH₃)F₂–H with each etchant"], "structures_ang": {"the separate cluster": ["F 1.686 1.665 -0.081", "Ge -0.024 1.128 0.013", "F -0.552 1.630 -1.627", "Ge -0.096 -1.309 0.166", "H -0.685 2.150 0.949", "H 0.650 -1.853 -1.060", "H 0.596 -1.698 1.478", "H -1.575 -1.714 0.162"], "the reactants' complex": ["F -0.475 -1.782 -1.753", "Ge 0.832 -0.907 -0.801", "F 2.063 -2.228 -1.007", "Ge 0.084 -1.027 1.508", "H 1.285 0.131 -1.821", "F -0.843 1.148 -0.622", "F -3.047 0.893 -0.011", "O 1.127 2.625 0.377", "O 2.845 0.474 0.345", "O -3.209 -1.642 -1.138", "H 1.000 -2.036 2.223", "H 0.192 0.355 2.160", "H -1.368 -1.527 1.502", "H -2.024 1.027 -0.281", "H 0.348 2.147 -0.002", "H 2.319 1.310 0.414", "H 3.046 0.228 1.261", "H 1.344 3.311 -0.272", "H -2.265 -1.739 -1.365", "H -3.253 -0.760 -0.718"], "held point 1": ["F -0.488 4.011 0.591", "Ge -0.244 2.235 0.490", "F -1.659 1.855 -0.570", "Ge 1.792 1.794 -0.784", "H -0.678 1.730 1.871", "F 1.905 -2.116 -0.213", "F 1.168 -0.682 1.408", "O -2.231 -0.922 -0.666", "O -1.348 -1.286 1.922", "O -0.139 -2.168 -2.050", "H 2.943 1.616 0.210", "H 1.535 0.536 -1.618", "H 2.004 3.028 -1.675", "H 1.559 -1.415 0.573", "H -1.972 -1.095 0.273", "H -2.122 0.042 -0.760", "H -0.389 -1.078 1.779", "H -1.366 -2.212 2.209", "H -0.876 -1.718 -1.579", "H 0.605 -2.157 -1.411"], "intermediate 1": ["F 0.969 2.343 1.117", "Ge -0.509 1.132 1.447", "F -1.792 -0.289 1.855", "Ge -1.263 1.252 -0.869", "H -0.925 1.904 2.704", "F 0.776 -0.094 1.884", "F 2.101 -1.066 -1.745", "O 2.556 1.630 -0.993", "O -1.699 -2.306 0.100", "O 1.000 -2.115 0.115", "H -0.981 2.660 -1.421", "H -0.514 0.206 -1.708", "H -2.774 0.964 -0.918", "H 0.023 -2.255 -0.019", "H 2.347 0.704 -1.218", "H 1.979 1.852 -0.231", "H -2.113 -1.982 -0.714", "H -1.814 -1.572 0.752", "H 1.030 -1.439 0.828", "H 1.603 -1.529 -0.968"], "saddle 1": ["F -3.654 0.435 -0.230", "Ge -1.901 0.644 -0.970", "F -1.280 1.492 0.751", "Ge -1.193 -1.564 -0.197", "H -2.207 2.069 -1.462", "F -2.458 -0.104 -2.659", "F -0.015 0.978 -1.754", "O 2.214 0.029 -1.205", "O 2.224 -0.673 1.107", "O 0.635 0.894 2.363", "H 0.043 -2.093 -0.961", "H -2.333 -2.587 -0.423", "H -0.850 -1.599 1.310", "H 2.865 0.739 -1.326", "H 1.296 0.424 -1.434", "H -0.109 1.141 1.740", "H 2.221 -0.332 -0.023", "H 1.075 1.727 2.591", "H 1.590 -0.052 1.626", "H 1.840 -1.565 1.156"], "intermediate 2": ["F -3.626 0.426 -0.177", "Ge -1.891 0.643 -0.984", "F -1.210 1.506 0.722", "Ge -1.190 -1.564 -0.197", "H -2.240 2.068 -1.450", "F -2.506 -0.106 -2.649", "F -0.063 0.962 -1.813", "O 2.248 0.066 -1.237", "O 2.188 -0.680 1.134", "O 0.653 0.865 2.334", "H 0.070 -2.089 -0.923", "H -2.315 -2.597 -0.453", "H -0.889 -1.599 1.320", "H 2.869 0.803 -1.348", "H 1.338 0.430 -1.473", "H -0.085 1.131 1.702", "H 2.223 -0.365 0.115", "H 1.113 1.686 2.571", "H 1.534 -0.019 1.656", "H 1.780 -1.564 1.150"], "saddle 2": ["F -2.633 1.630 -0.173", "Ge -1.081 0.928 0.606", "F -0.139 2.228 -0.348", "Ge -2.131 -1.000 1.711", "H -0.914 -0.018 -0.914", "F -1.186 2.130 2.010", "F 0.659 0.365 1.205", "O 1.924 1.732 -1.986", "O 0.940 -0.739 -1.978", "O 1.947 -1.754 0.274", "H -3.635 -1.104 1.371", "H -1.984 -0.934 3.248", "H -1.435 -2.286 1.211", "H 1.227 2.003 -1.343", "H 2.764 1.841 -1.514", "H 1.471 -1.022 0.737", "H 1.436 0.129 -2.061", "H 1.499 -2.567 0.555", "H 1.393 -1.230 -1.231", "H -0.122 -0.331 -1.377"], "the products' complex": ["F 0.934 -2.406 -0.834", "Ge -0.736 -1.600 -0.442", "F -0.411 -0.482 -1.802", "Ge -0.289 -1.391 1.950", "H 1.258 2.020 -2.399", "F -1.551 -3.029 -1.146", "F -2.445 -0.753 -0.313", "O -1.802 1.851 0.153", "O 2.692 -0.229 -0.514", "O 0.938 1.683 0.589", "H -1.022 -0.153 2.479", "H 1.226 -1.296 2.162", "H -0.851 -2.673 2.588", "H -1.982 2.357 -0.654", "H -0.033 1.719 0.411", "H 0.982 2.485 -2.934", "H 2.039 0.409 -0.150", "H 2.175 -1.045 -0.656", "H 1.004 1.590 1.551", "H -2.128 0.943 -0.040"], "saddle 3": ["F 2.546 2.442 0.233", "Ge 1.262 1.208 0.329", "F 1.590 0.921 2.119", "Ge -1.144 1.697 0.390", "H 1.330 1.472 -1.651", "F 0.040 0.139 -2.853", "F 2.076 -0.339 -0.078", "O -1.363 -1.782 -1.751", "O 0.209 -2.435 0.416", "O -0.344 -1.085 2.809", "H -1.345 2.755 -0.700", "H -1.438 2.216 1.801", "H -1.851 0.379 0.075", "H 0.784 0.892 -2.139", "H -2.185 -1.372 -1.440", "H -0.851 -1.038 -2.167", "H -0.400 -2.225 -0.334", "H 0.995 -1.891 0.229", "H 0.313 -0.369 2.741", "H -0.224 -1.587 1.971"], "intermediate 3": ["F 3.170 0.721 1.444", "Ge 1.466 0.013 1.159", "F 1.339 0.939 -0.400", "Ge 0.310 1.044 3.036", "H 1.947 -1.413 0.878", "F -2.230 1.132 -2.427", "F -2.362 0.861 -0.161", "O -0.228 -2.318 -1.669", "O -0.513 -0.834 0.588", "O 0.236 0.115 -2.827", "H -0.866 1.864 2.484", "H 1.291 1.947 3.800", "H -0.210 -0.079 3.948", "H 0.691 0.454 -2.032", "H -0.421 -1.443 -0.192", "H 0.591 -2.838 -1.674", "H -1.212 -0.172 0.329", "H -0.666 0.506 -2.766", "H -0.023 -1.506 -2.201", "H -2.308 1.006 -1.317"]}, "run_times": ["search by a learned potential (OrbMol-v2) plus a model of solvation, 2 runs (12 to 20 atoms): 333 to 1,434 s each on 16 vCPUs (AMD EPYC).", "convergence of saddles, with the descents to their ends, by B3LYP-D4 in C-PCM water, in PySCF, 8 runs (20 atoms): 193 to 607 s each on 8 vCPUs (AMD EPYC).", "relaxation of the lowest candidates by B3LYP-D4 in C-PCM water, in PySCF, 5 runs (20 atoms): 303 to 426 s each on 8 vCPUs (AMD EPYC).", "vibrations by B3LYP-D4 in C-PCM water, in PySCF, 9 runs (20 atoms): 371 to 578 s each on 16 vCPUs (AMD EPYC, Intel Xeon).", "def2-TZVPD single points in PySCF, in four functionals in SMD water, and in ωB97M-V also in C-PCM and a vacuum, 15 runs (2 to 20 atoms): 5 to 617 s each on 4 vCPUs (AMD EPYC, Intel Xeon).", "search by a learned potential (OrbMol-v2) plus a model of solvation, 4 runs (2 to 8 atoms): 11 to 23 s each on 4 vCPUs (AMD EPYC).", "relaxation of the lowest candidates by B3LYP-D4 in C-PCM water, in PySCF, 5 runs (2 to 12 atoms): 12 to 105 s each on 4 vCPUs (AMD EPYC).", "vibrations by B3LYP-D4 in C-PCM water, in PySCF, 5 runs (2 to 12 atoms): 4 to 189 s each on 4 vCPUs (AMD EPYC)."]}